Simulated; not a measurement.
{"formula": "MgZnS2", "space_group": "Pna2_1", "property": "surface energy and band edges", "of": {"face": "(0 1 0)", "termination": "MgZnS2, with MgZnS2 at 1.96 Å beneath it as cut", "pattern": "1 of 2 that end so"}, "method": {"name": "r²SCAN on a slab, with HSE06 for the band edges that are marked so", "program": "dft", "known_error": "In our tests on ten faces, ionisation energies were on average 0.4 eV off in HSE06 and 0.8 in r²SCAN, and up to 1.1 and 1.7 too low (MgO), and seven faces' affinities 0.3 and 0.4 eV off on average, and up to 0.9 and 1.2; the surface energy is untested."}, "notes": ["The cut breaks 4.6 Mg–S (2.44 Å) and 4.6 Zn–S (2.34 Å) bonds per nm², for the two new faces together.", "The slab is bare and stoichiometric. A learned potential (PET-OMat) chose its cut and starting positions, from which r²SCAN relaxed it, with its middle held. A reconstruction may have been missed.", "The remaining notes are on the crystal's structure and ground state.", "The gap in r²SCAN is typically 20 to 30% too narrow, by our tests."], "values": {"surface_energy_J_per_m2": 0.56, "ionisation_energy_eV": 6.58, "electron_affinity_eV": 3.09, "ionisation_energy_hse06_eV": 7.01, "electron_affinity_hse06_eV": 2.98, "gap_at_face_eV": 3.49, "tensile_surface_stress_averaged_over_directions_N_per_m": 0.1, "outer_atoms_move_out_from_slab_middle_A": {"S": 0.1, "Mg": -0.35, "Zn": -0.45}}, "structure": {"cell": {"a": 6.774, "b": 7.842, "c": 6.363}, "sites": [["Mg", "4a", 0.0871, 0.1236, 0], ["Zn", "4a", 0.0802, 0.6258, 0.0021], ["S", "4a", 0.0743, 0.6183, 0.3703], ["S", "4a", 0.091, 0.1321, 0.3857]], "relaxed_in": "r²SCAN", "starting_structure": "a calculated one from the Alexandria database", "slab": {"atoms": 48, "thickness_A": 23.5, "surface_cell": {"a": 6.36, "b": 6.77, "gamma": 90.0}}}, "ground_state": {"method": "r²SCAN", "program": "dft", "energy_above_hull_meV_per_atom": 23, "magnetic_order": "none"}, "notes_on_the_results": {"notes": ["Another cut of this face gives 0.57 J/m²."]}, "run_times": {"this_property": ["The learned potential PET-OMat, first guess at the structure, which DFT may not use (16 atoms): 8 s on 4 vCPUs (AMD EPYC).", "The learned potential PET-OMat, screening and relaxations of candidate slabs, 3 runs (at most 128 atoms): from 25 s (1 face) to 4.5 min (13 faces) on 16 vCPUs (AMD EPYC), summing to 5.6 min.", "r²SCAN relaxation in a fixed cell, 10 runs (cell with vacuum): from 10 s (32 atoms, 9 k-points, 4 steps) to 41 s (48 atoms, 9 k-points, 5 steps) on 16 vCPUs, summing to 4.1 min.", "r²SCAN single point, 12 runs (cell with vacuum): from 12 s (48 atoms, 8 k-points) to 32 s (48 atoms, 12 k-points) on 16 vCPUs, summing to 4.3 min.", "r²SCAN single point, 8 runs: from 15 s (16 atoms, 48 k-points) to 37 s (32 atoms, 4 k-points, cell with vacuum) on 4 vCPUs (Intel Xeon), summing to 3.5 min.", "r²SCAN single point with band energies, 5 runs (48 atoms, cell with vacuum): from 45 s to 73 s (both of those: 12 k-points, bands at 20 k-points) on 16 vCPUs, summing to 5.2 min.", "r²SCAN single point with band energies, 2 runs (16 atoms, bands at 1 k-point): 10 s (3×3×3 k-mesh) and 11 s (24 k-points) on 4 vCPUs (Intel Xeon).", "HSE06 single point, 6 runs: from 10 s (16 atoms, 3×3×3 k-mesh) to 45 s (32 atoms, 4 k-points, cell with vacuum) on 16 vCPUs, summing to 3.1 min.", "Together these used 6.2 vCPU-hours.", "These runs were for 5 cuts of its faces together."]}}